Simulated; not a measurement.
{"formula": "Ca2HfPt7As3", "space_group": "I-4m2", "property": "relaxed structure and formation energy", "method": {"name": "r²SCAN", "program": "our DFT code", "known_error": "On compounds other than oxides and halides in our tests, it missed measured formation enthalpies by 0.06 eV per atom and volumes by 1.6% on average. Its competing phases and elements may have used any of our builds. Put on one zero, their energies agreed within 0.13 meV per atom in nine of ten, but about one magnetic run in fifty ended in another state."}, "notes": ["A learned potential took the relaxation's first steps, and DFT finished it. No distortion of lower symmetry was looked for, except any that an order of spins or orbitals brings, so the crystal may be unstable against one.", "The values with spin–orbit coupling rest on a further run, with no atom moved. All the others leave it out. In our tests on six compounds, our DFT code and VASP differed by 0.01 eV per atom on average in the coupling's effect on the formation energy.", "The hull is built from a list of measured and predicted phases of these elements, in the same method. Most of those were relaxed by a learned potential and then loosely by DFT, which in a few left the potential's cell as it was.", "In our tests the cohesive energies of 22 transition metals missed by 0.4 eV per atom on average, and a compound carries its elements' errors in proportion.", "The states at the Fermi level are averaged over about 0.1 eV.", "A label such as Pt1 counts that element's sites, in the structure's order.", "Our list of phases has no other structure of this formula, so none was compared."], "values": {"formation_energy_eV_per_atom": -0.993, "energy_above_hull_meV_per_atom": 5, "cohesive_energy_eV_per_atom": 5.52, "band_gap_eV": 0.0, "states_at_fermi_level_per_eV_per_atom": 0.29, "unenhanced_sommerfeld_coefficient_mJ_per_K2_per_mol_of_atoms": 0.69, "density_g_per_cm3": 12.81, "volume_Å3_per_atom": 18.43, "magnetic_order": "none", "formation_energy_with_spin_orbit_eV_per_atom": -0.961, "band_gap_with_spin_orbit_eV": 0.0, "states_at_fermi_level_with_spin_orbit_per_eV_per_atom": 0.31, "dimensions_of_bonding": 3, "is_polar": false, "nearest_neighbours_Å": {"Pt–As": 2.39, "Hf–Pt": 2.81, "Pt–Pt": 2.81, "Ca–Pt": 3.1}, "neighbours": {"Ca": "8 Pt (4 at 3.10, 2 at 3.46 and 2 at 3.49 Å) and 6 As (2 at 3.14 and 4 at 3.18 Å) [CaAs₆ trigonal prism]", "Hf": "12 Pt (4 at 2.81, 4 at 2.84 and 4 at 2.90 Å) [cuboctahedron]", "Pt1": "8 Pt (4 at 2.81 and 4 at 2.84 Å) and 4 Hf at 2.90 Å [cuboctahedron]", "Pt2": "3 As (1 at 2.39 and 2 at 2.42 Å) and 4 Ca at 3.10 Å [PtAs₃ trigonal plane]", "Pt3 and Pt4": "2 As at 2.53 to 2.55 Å (107 to 108° apart), 2 Hf at 2.81 to 2.84 Å, 6 Pt at 2.81 to 2.90 Å and 2 Ca at 3.46 to 3.49 Å", "As1": "4 Pt at 2.42 Å and 4 Ca at 3.14 Å", "As2": "5 Pt (1 at 2.39, 2 at 2.53 and 2 at 2.55 Å) and 4 Ca at 3.18 Å"}, "lowest_mixture_of_other_formulas": [{"formula": "CaPt4As6", "space_group": "C2/c", "share_of_atoms": 0.317, "formation_energy_eV_per_atom": -0.748, "structure_is_by_analogy": true}, {"formula": "HfPt3", "space_group": "P6_3/mmc", "share_of_atoms": 0.308, "formation_energy_eV_per_atom": -1.15, "structure_is_from": "the Materials Project"}, {"formula": "CaPt2", "space_group": "Fd-3m", "share_of_atoms": 0.202, "formation_energy_eV_per_atom": -1.024, "structure_is_from": "the Materials Project"}, {"formula": "CaPtAs", "space_group": "I4_1md", "share_of_atoms": 0.173, "formation_energy_eV_per_atom": -1.153, "structure_is_from": "Alexandria"}], "energy_above_that_mixture_meV_per_atom": 5}, "structure": {"cell": {"a": 4.1, "c": 28.517}, "sites": [["Ca", "4e", 0, 0, 0.1666], ["Hf", "2a", 0, 0, 0], ["Pt", "2b", 0, 0, 0.5], ["Pt", "4e", 0, 0, 0.2953], ["Pt", "4f", 0, 0.5, 0.0676], ["Pt", "4f", 0, 0.5, 0.5689], ["As", "2c", 0, 0.5, 0.25], ["As", "4e", 0, 0, 0.3792]], "relaxed_in": "r²SCAN", "before_relaxation": {"source": "a calculated one, made by putting other elements into a structure from the Materials Project or the Crystallography Open Database and relaxing it with the learned potential PET-OMat", "space_group": "I-4m2", "cell": {"a": 4.123, "c": 28.824}, "sites": [["Ca", "4e", 0, 0, 0.1665], ["Hf", "2a", 0, 0, 0], ["Pt", "2b", 0, 0, 0.5], ["Pt", "4e", 0, 0, 0.2957], ["Pt", "4f", 0, 0.5, 0.0681], ["Pt", "4f", 0, 0.5, 0.568], ["As", "2c", 0, 0.5, 0.25], ["As", "4e", 0, 0, 0.3798]]}}, "notes_on_the_results": {"notes": ["Through its 6 As, Ca shares faces with 2 Ca, edges with 2 Ca and 9 Pt, and corners with 8 Ca (Ca–As–Ca 125 to 132°) and 10 Pt. Through its 3 As, Pt2 shares edges with 5 Ca, and corners with 2 Ca and 10 Pt (Pt–As–Pt 107 to 127°). Through their 2 As, Pt3 and Pt4 each share edges with 2 Ca, and corners with 4 Ca and 8 Pt (Pt–As–Pt 70 to 127°). That count leaves out Hf.", "The formation energy is relative to fcc Ca, hcp Hf, fcc Pt and black As (not its usual form).", "No lower state came from starting with parallel spins."]}, "run_times": {"relaxation_and_ground_state": ["The learned potential PET-MAD, first guess at the structure, which DFT may not use (13 atoms): 16 s on 4 vCPUs (Intel Xeon).", "Our DFT code, r²SCAN single point, 5 runs (13 atoms): from 15 s (144 k-points, light settings) to 37 s (400 k-points) on 4 vCPUs (Intel Xeon), summing to 2.0 min.", "Our DFT code, r²SCAN relaxation (13 atoms, 243 k-points, 6 steps): 22 s on 16 vCPUs (Intel Xeon).", "Our DFT code, r²SCAN single point with band energies (13 atoms, 200 k-points, bands at 106 k-points): 28 s on 16 vCPUs (Intel Xeon).", "Our DFT code, r²SCAN single point with density of states (13 atoms, 81 k-points, 648-point k-mesh for the density of states): 28 s on 4 vCPUs (Intel Xeon).", "Our DFT code, r²SCAN+SOC single point with density of states (13 atoms, 81 k-points, 648-point k-mesh for the density of states): 66 s on 16 vCPUs (Intel Xeon).", "Together these used 42 vCPU-minutes."]}}